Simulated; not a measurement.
{"formula": "TmRu4B4", "space_group": "I4_1/acd", "property": "relaxed structure and formation energy", "method": {"name": "r²SCAN", "program": "our DFT code", "known_error": "On compounds of trivalent lanthanides with 4f in the core in our tests, it missed measured volumes by 1.5% and five formation enthalpies by 0.1 eV per atom on average. Its competing phases and elements may have used any of our builds. Put on one zero, their energies agreed within 0.13 meV per atom in nine of ten, but about one magnetic run in fifty ended in another state."}, "notes": ["A learned potential took the relaxation's first steps, and DFT finished it. No distortion of lower symmetry was looked for, except any that an order of spins or orbitals brings, so the crystal may be unstable against one.", "The hull is built from a list of measured and predicted phases of these elements, in the same method. Most of those were relaxed by a learned potential and then loosely by DFT, which in a few left the potential's cell as it was.", "The states at the Fermi level are averaged over about 0.1 eV.", "Tm is calculated as trivalent, with its 4f electrons held in the core, so their moment and levels are left out. Its PAW file is pslibrary's, regenerated with an added f projector that was set by agreement with VASP.", "Holding 4f in the core leaves false steps in formation energy from one lanthanide to the next. The energy above the hull mostly cancels these steps. A frozen 4f shell overstates the lanthanides' contraction."], "structure": {"origin_choice": 2, "cell": {"a": 7.414, "c": 14.953}, "sites": [["Tm", "8b", 0, 0.25, 0.125], ["Ru", "32g", 0.1151, 0.1004, 0.4366], ["B", "32g", 0.1398, 0.0824, 0.2937]], "relaxed_in": "r²SCAN", "before_relaxation": {"source": "a calculated one from the Materials Project", "space_group": "I4_1/acd", "origin_choice": 2, "cell": {"a": 7.421, "c": 14.966}, "sites": [["Tm", "8b", 0, 0.25, 0.125], ["Ru", "32g", 0.1152, 0.1007, 0.4366], ["B", "32g", 0.1402, 0.0825, 0.2937]]}}, "values": {"formation_energy_eV_per_atom": -0.547, "energy_above_hull_meV_per_atom": 0, "band_gap_eV": 0.0, "states_at_fermi_level_per_eV_per_atom": 0.77, "unenhanced_sommerfeld_coefficient_mJ_per_K2_per_mol_of_atoms": 1.82, "density_g_per_cm3": 9.96, "volume_Å3_per_atom": 11.42, "magnetic_order_without_4f_moments": "none", "dimensions_of_bonding": 3, "is_polar": false, "nearest_neighbours_Å": {"B–B": 1.79, "Ru–B": 2.12, "Tm–Ru": 2.89}, "neighbours": {"Tm": "12 Ru (4 at 2.89, 4 at 3.15 and 4 at 3.20 Å) and 12 B (4 at 2.94, 4 at 3.00 and 4 at 3.19 Å)", "Ru": "5 B at 2.12 to 2.27 Å, 6 Ru at 2.70 to 3.08 Å and 3 Tm (1 at 2.89, 1 at 3.15 and 1 at 3.20 Å)", "B": "1 B at 1.79 Å, 5 Ru at 2.12 to 2.27 Å and 3 Tm (1 at 2.94, 1 at 3.00 and 1 at 3.19 Å)"}, "lowest_mixture_of_other_formulas": [{"formula": "Tm2Ru5B4", "space_group": "Pbam", "share_of_atoms": 0.524, "formation_energy_eV_per_atom": -0.614, "structure_is_by_analogy": true}, {"formula": "RuB", "space_group": "P-6m2", "share_of_atoms": 0.381, "formation_energy_eV_per_atom": -0.356, "structure_is_by_analogy": true}, {"formula": "TmRuB4", "space_group": "Pbam", "share_of_atoms": 0.095, "formation_energy_eV_per_atom": -0.727, "structure_is_from": "the Materials Project"}], "energy_above_that_mixture_meV_per_atom": -20}, "notes_on_the_results": {"notes": ["The formation energy is relative to hcp Tm (taken without spin, though weak 5d moments would lower that metal by about 25 meV per atom in r²SCAN with 4f frozen), hcp Ru and α-rhombohedral B.", "Learned potentials relaxed some other structures of this formula and put them higher, and DFT didn't calculate them, so one may still be lower. The nearest is in space group P4_2/n, and is estimated to lie about 5 meV per atom higher.", "The relaxed crystal is itself among the listed phases, one from the Materials Project, and the Materials Project or the COD lists a sample in its space group.", "No lower state came from starting with parallel or opposed spins."]}, "run_times": {"relaxation_and_ground_state": ["The learned potential PET-OMat, first guess at the structure, which DFT may not use (36 atoms): 9 s on 4 vCPUs (AMD EPYC).", "Our DFT code, r²SCAN single point, 2 runs (36 atoms): 22 s (75 k-points, light settings) and 32 s (3×3×3 k-mesh, spin-polarised) on 4 vCPUs (AMD EPYC).", "Our DFT code, r²SCAN single point, 11 runs: from 12 s (36 atoms, 75 k-points, spin-polarised, light settings) to 84 s (72 atoms, 64 k-points, spin-polarised, light settings) on 16 vCPUs (AMD EPYC), summing to 4.2 min.", "Our DFT code, r²SCAN relaxation (36 atoms, 5×5×5 k-mesh, 5 steps): 18 s on 16 vCPUs (AMD EPYC).", "Our DFT code, r²SCAN single point with band energies (36 atoms, 147 k-points, bands at 70 k-points): 18 s on 16 vCPUs (AMD EPYC).", "Together these used 82 vCPU-minutes."]}}